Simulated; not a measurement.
{"formula": "ZnTe", "space_group": "P6_422", "property": "Seebeck coefficient against doping and temperature", "of": {"carriers": "holes"}, "method": {"name": "Boltzmann equation at a constant relaxation time, on r²SCAN's bands with spin–orbit coupling and without rVV10", "program": "The DFT code and BoltzTraP2 26.3.1", "known_error": "In our tests on 18 doped crystals with gaps under 1 eV in r²SCAN, it missed 76 measured coefficients by 24 μV/K in the median, and nine in ten by under 100. Our checks add no k-points between the lines that a note describes, so a value can occasionally be off by several times what they show, above all where many bands cross near an edge, as in a supercell."}, "notes": ["Each mass is that of one parabolic band with as many holes and the same conductivity or Seebeck coefficient. Those are of the holes alone, and count the undoped crystal's own among them.", "The values without an axis are for grains of all orientations side by side.", "While one sign of carrier conducts, the coefficient depends on how the relaxation time changes with energy, and not on its length. The second set of values has scattering in proportion to the density of states, which in doped crystals missed measurements by more, nearly always falling short, and sometimes had the wrong sign.", "The highest power factor is sought among the dopings of 10¹⁷ to 10²¹ per cm³ that give the coefficient the carriers' own sign, and leave the Fermi level within 0.5 eV of the gap.", "Doping only moves the Fermi level in the static crystal's bands, which is crude at 10²¹ per cm³. Phonon drag and polarons are left out, and whether the crystal can be so doped or so heated isn't calculated.", "The remaining notes are on the crystal's structure and ground state.", "Without spin–orbit coupling, a narrow gap in r²SCAN+rVV10 of a compound of Sb, Te, Hg or Tl can be too wide as well as too narrow.", "With spin–orbit coupling a gap in r²SCAN+rVV10 is usually too narrow, so it needn't be nearer the real one than the gap without."], "caution": "Some of these results are doubtful; see the notes after them.", "values": {"net_doping_per_cm3": [1e+18, 1e+19, 1e+20, 1e+21], "seebeck_coefficient_microvolt_per_K": {"300 K": [444, 247, 80, 19], "600 K": [525, 328, 148, 40], "900 K": [535, 383, 196, 63]}, "seebeck_coefficient_with_scattering_by_density_of_states_microvolt_per_K": {"300 K": [428, 228, 44, 5], "600 K": [484, 286, 97, 9], "900 K": [453, 328, 138, 16]}, "seebeck_coefficient_by_axis_microvolt_per_K": {"a": {"300 K": [477, 280, 113, 29], "600 K": [578, 381, 197, 60], "900 K": [546, 441, 250, 92]}, "c": {"300 K": [440, 242, 74, 11], "600 K": [515, 318, 136, 26], "900 K": [532, 367, 179, 43]}}, "conductivity_over_relaxation_time_1e18_per_ohm_m_s": {"300 K": [0.088, 0.87, 7.7, 46], "600 K": [0.079, 0.78, 7.2, 45], "900 K": [0.074, 0.7, 6.6, 44]}, "conductivity_over_relaxation_time_by_axis_1e18_per_ohm_m_s": {"a": {"300 K": [0.015, 0.15, 1.9, 29], "600 K": [0.019, 0.19, 2.2, 28], "900 K": [0.024, 0.22, 2.4, 28]}, "c": {"300 K": [0.23, 2.3, 19, 82], "600 K": [0.2, 2.0, 17, 80], "900 K": [0.17, 1.6, 15, 76]}}, "undoped_seebeck_coefficient_microvolt_per_K": {"600 K": -194, "900 K": -150}, "undoped_seebeck_coefficient_with_scattering_by_density_of_states_microvolt_per_K": {"600 K": -465, "900 K": -294}, "undoped_seebeck_coefficient_by_axis_microvolt_per_K": {"a": {"600 K": -586, "900 K": -357}, "c": {"600 K": null, "900 K": -39}}, "undoped_conductivity_over_relaxation_time_1e18_per_ohm_m_s": {"600 K": 0.0007, "900 K": 0.026}, "undoped_conductivity_over_relaxation_time_by_axis_1e18_per_ohm_m_s": {"a": {"600 K": 0.00035, "900 K": 0.014}, "c": {"600 K": 0.0014, "900 K": 0.051}}, "undoped_carriers_of_each_sign_per_cm3": {"600 K": 3500000000000000.0, "900 K": 1.4e+17}, "fermi_level_below_the_valence_band_top_eV": {"300 K": [-0.08, -0.02, 0.1, 0.41], "600 K": [-0.21, -0.08, 0.07, 0.4], "900 K": [-0.35, -0.17, 0.03, 0.39]}, "conductivity_mass_in_electron_masses": {"300 K": [0.32, 0.33, 0.36, 0.61], "600 K": [0.36, 0.36, 0.39, 0.62], "900 K": [0.4, 0.4, 0.43, 0.64]}, "seebeck_mass_in_electron_masses": {"300 K": [0.68, 0.66, 0.6, 0.62], "600 K": [0.64, 0.64, 0.65, 0.67], "900 K": [0.66, 0.66, 0.67, 0.72]}, "highest_power_factor_over_relaxation_time_1e10_W_per_m_K2_s": {"300 K": 6.2, "600 K": 16, "900 K": 27}, "doping_at_that_power_factor_per_cm3": {"300 K": 3e+19, "600 K": 1e+20, "900 K": 2e+20}, "seebeck_coefficient_at_that_power_factor_microvolt_per_K": {"300 K": 165, "600 K": 138, "900 K": 148}, "gap_of_these_bands_eV": 0.94}, "structure": {"cell": {"a": 4.272, "c": 9.674}, "sites": [["Zn", "3c", 0.5, 0, 0], ["Te", "3d", 0.5, 0, 0.5]], "relaxed_in": "r²SCAN+rVV10", "starting_structure": "a calculated one from the Materials Project"}, "ground_state": {"method": "r²SCAN+rVV10", "program": "dft", "energy_above_hull_meV_per_atom": 141, "magnetic_order": "none"}, "notes_on_the_results": {"notes": ["The undoped crystal's own electrons and holes change the coefficient by 10 μV/K or more up to 10¹⁸ per cm³ at 900 K, and the second set's often at heavier doping and lower temperature too. Those values hang on the gap, and on giving electrons and holes the same relaxation time. r²SCAN usually makes a gap too narrow. HSE06 gives these bands a gap of 1.28 eV.", "The bands have a gap of 0.94 eV, against a gap of 1.08 eV without spin–orbit coupling.", "Within 0.3 eV of their top, the valence bands have maxima at a point near k = (0.07, 0, 0) (one valley, in one spin–orbit branch) and at A (one valley, 0.14 eV lower). Here k is in the reciprocal axes of the conventional cell. Valleys with a barrier of under 15 meV between them count as one. Where the coupling parts the spins, a valley that is named for a point may lie beside it. Where two bands cross, the interpolation can make the crossing look like a valley.", "The sums count the calculated bands' states within 1.2 eV of the band edges, with BoltzTraP2's limit on the Fermi function's argument (fd._FD_XMAX) set to 60. For the second set, our script finds the mean squared velocity at each energy in bins of 0.005 meV, on up to eight randomly shifted k-meshes.", "BoltzTraP2 interpolated the bands from 1,723 k-points that symmetry leaves distinct, and misses further points near the edges by about 1 meV. The crystal's lattice planes lie up to 9.7 Å apart, so each k-point near a band edge was put on a line of 12 across the zone, at right angles to those planes. As a check, the sums were repeated with lines of half as many, and with a Fourier series that is smoother from one line to the next, each time with other random shifts. That changes the given tables of Seebeck coefficients and conductivities by 4% or less, with a coefficient's size taken as at least 86 μV/K and at most 500. Any that it changes by over 5%, or doesn't give, is null, as is an axis's coefficient wherever its conductivity is. So is any mass or power factor that rests on one, or itself changes by over 10%, or whose best doping isn't settled.", "The undoped values hang on the gap, and the coefficient above all on the assumption that electrons and holes have the same relaxation time. At 600 K they hold only for a perfect crystal, since a real one's defects can outnumber so few carriers. At 300 K so few carriers cross the gap that they aren't given.", "The remaining notes are on the crystal's structure and ground state.", "The crystal's relaxation began in space group P3_121 with 6 atoms in the primitive cell, and ended within 0.03 Å of the higher symmetry of space group P6_422.", "The crystal lies 141 meV per atom above another structure of this formula, a measured one (COD 1540181) in space group F-43m."]}, "run_times": {"this_property": ["r²SCAN single point, 2 runs (6 atoms): 7 s (81 k-points) and 10 s (243 k-points) on 4 vCPUs (AMD EPYC).", "r²SCAN single point with band energies, 4 runs (6 atoms, 81 k-points): from 7 s (bands at 7 k-points) to 15 s (bands at 68 k-points) on 4 vCPUs (AMD EPYC), summing to 40 s.", "r²SCAN+SOC single point with band energies, 4 runs (6 atoms, 81 k-points): from 12 s (bands at 31 k-points) to 33 s (bands at 153 k-points) on 16 vCPUs (AMD EPYC), summing to 95 s.", "r²SCAN+SOC single point with band energies, 6 runs (6 atoms, 81 k-points): from 2.4 min (bands at 222 k-points) to 5.7 min (bands at 223 k-points) on 4 vCPUs (Intel Xeon), summing to 25 min.", "BoltzTraP2, band interpolation and Boltzmann transport, 3 runs (6 atoms, 14 bands): from 35 s to 83 s (both of those: 1,723 irreducible k-points) on 4 vCPUs (AMD EPYC), summing to 3.0 min.", "BoltzTraP2, band interpolation and search for valleys (6 atoms, 14 bands, 395 irreducible k-points): 12 s on 4 vCPUs (AMD EPYC).", "Together these used 2.4 vCPU-hours."]}}